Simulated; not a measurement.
{"formula": "CaTiF6", "space_group": "Fm-3m", "property": "point defect", "of": {"defect": "Ti vacancy"}, "method": {"name": "r²SCAN supercell at one k-point, searched from several starting structures in PBEsol, corrected for its size, and set against HSE06's band edges", "program": "VASP 6.6.1, with our DFT code for the band edges and the permittivity, and pydefect 0.10.1 for the correction", "known_error": "This sort of defect wasn't checked systematically, but donors' levels deeper than 0.1 eV were 0.4 eV from measured ones on average, and anion vacancies' 0.6 eV; formation energies were 0.5 eV off for Schottky and Frenkel pairs, nearly all in halides, and a like calculation of neutral oxygen vacancies was 0.8 eV off."}, "notes": ["Only the nearest neighbours are listed, so longer bonds may be left out.", "The remaining notes are on the crystal's structure and ground state.", "A measured crystal that otherwise matches it is reported with a distortion to a lower symmetry, which the calculated one lacks.", "The gap of a halide in r²SCAN is typically 25 to 35% too narrow, by our tests."], "caution": "Some of these results are doubtful; see the notes after them.", "structure": {"cell": {"a": 8.241}, "sites": [["Ca", "4a", 0, 0, 0], ["Ti", "4b", 0.5, 0.5, 0.5], ["F", "24e", 0.2731, 0, 0]], "relaxed_in": "r²SCAN", "starting_structure": "a measured one from the Crystallography Open Database"}, "values": {"stable_charges": null, "transition_levels": null, "formation_energy_with_fermi_level_at_valence_band_top_eV": null, "formation_energy_with_fermi_level_in_mid_gap_eV": null}, "ground_state": {"method": "r²SCAN", "program": "our DFT code", "energy_above_hull_meV_per_atom": 0, "magnetic_order": "none"}, "notes_on_the_results": {"notes": ["Charges from +2 to −4 were calculated, in a supercell of 48 atoms whose images lie 10.1 Å apart. There, at one mean-value k-point, away from Γ, VASP relaxed 45 defect structures with PBEsol, and then, with r²SCAN, the best at each charge that the defect held. A relaxation stops, often at its first step in the second functional, once it is predicted to gain under 4 meV more in the first or 8 meV in the second, and that gain is counted. One that runs out of steps may have up to 50 meV left. The size correction (after Kumagai and Oba) uses a static permittivity of 5.9.", "The band edges are HSE06's, by our DFT code, 7.1 eV apart. Aligned by the mean electrostatic potential, HSE06's valence-band top lies 1.06 eV below r²SCAN's, and its conduction-band bottom 0.65 eV above r²SCAN's, whose gap is 5.35 eV with the supercell's settings. Unless it is said below, a deep level stays put while those edges move, so its depth changes by that edge's shift.", "The defect's levels aren't settled, since at a charge of +2, 0 and −2 a run didn't finish or didn't settle, and at a charge of −4 the whole cell rearranged. Started from the same rearrangement, the perfect supercell gains nothing that matters in PBEsol, so the rearrangement is the defect's own, and reaches too far for this cell.", "The study goes on without counting those runs of the defect, so none of the numbers below is settled. That leaves no calculated state at a charge of −4, though one there may be stable. It may lie far lower, so any formation energy below may be far too high, and any charge beyond those that were calculated is a guess. As the Fermi level rises through the gap, the defect's charge goes from +2 to +1, then 0, then −1, then −2, then −3. (+2/+1) lies 1.12 eV above the valence-band top and 5.95 eV below the conduction-band bottom. (+1/0) lies 1.93 eV above the valence-band top and 5.13 eV below the conduction-band bottom. (0/−1) lies 2.69 eV above the valence-band top and 4.37 eV below the conduction-band bottom. (−1/−2) lies 3.30 eV above the valence-band top and 3.77 eV below the conduction-band bottom. (−2/−3) lies 4.15 eV above the valence-band top and 2.91 eV below the conduction-band bottom.", "At a charge of −3, with one unpaired electron and 98% of the atoms' spin on two F, one F atom nearby moves 2.6 Å, into the empty site, and then has 1 F at 1.96 Å and 1 Ca at 2.29 Å, while 4 other F atoms move 1.3 to 2.5 Å. At a charge of −2, one Ca atom nearby moves 2.5 Å towards the site, and then has 4 F at 2.15 to 2.40 Å, and two F have formed a bond of 1.62 Å. At a charge of −1, with one unpaired electron and 97% of the atoms' spin on two F, one F atom nearby moves 2.2 Å, and then has 1 F at 1.80 Å, while 2 other F atoms move 1.2 to 1.3 Å, and two F have formed a bond of 1.63 Å. At a charge of 0, one F atom nearby moves 2.4 Å, and then has 1 F at 1.71 Å, while 3 other F atoms move 1.2 to 2.3 Å, and 4 atoms have between them formed 2 F–F bonds of 1.70 Å. At a charge of +1, with one unpaired electron and 93% of the atoms' spin on two F, one F atom nearby moves 2.7 Å, into the empty site, and then has 1 F at 1.50 Å, while 2 other F atoms move 2.2 to 2.4 Å, and 4 atoms have between them formed 2 F–F bonds of 1.49 Å.", "Formation energy, not settled: 5.50 eV with the Fermi level in mid-gap (3.52 eV at the valence-band top and −4.48 eV at the conduction-band bottom), under the conditions of growth that favour the defect most, with a chemical potential, counted from the element at 0 K, of −14.22 eV for Ti, in equilibrium with F₂ gas at 1000 K and 1 bar and solid CaF₂ from the Materials Project. Under the conditions that favour it least, it costs 11.54 eV more. Where the energy is below zero, the defect would form until it had moved the Fermi level.", "At a charge of −1 the defect can capture an electron from the conduction-band bottom, which frees 3.77 eV. Its luminescence isn't settled, since its levels aren't, so these numbers are only for information. The atoms then move, by 6.7 amu^½ Å in mass-weighted distance, and give 2.73 eV to phonons, so the emission peaks at 1.04 eV. Of that relaxation, 0.56 eV is the correction for the cell's size, mostly for the ions' polarisation beyond it. The motion and its forces are only those within the cell. By the forces that set off that motion, the phonons' mean energy is 44 meV, and so the Huang–Rhys factor is 62. That makes the band 0.82 eV wide at half its height in the cold, and 0.98 eV at 300 K. The two states' parabolas cross 0.10 eV up, which is the classical barrier to capture without light. Any error in HSE06's gap passes into these energies.", "At a charge of +2, 0, −2 and −4 at least one starting structure didn't settle, or rearranged the whole cell, and is left out. At a charge of −2 or above, the vacancy's holes can bond the anions around it in many ways. So further starting structures brought those anions together, or moved one towards the empty site. The most promising new structures, if any, were also relaxed in r²SCAN, and count where it finds them clearly lower. A still lower one isn't ruled out.", "These further numbers aren't settled. A state at a charge of −4 isn't counted, since the whole cell rearranged. If it is counted, then by r²SCAN's own states, at +2, +1, 0, −1, −2, −3 and −4, (−2/−4) lies 3.23 eV below the conduction-band bottom.", "The remaining notes are on the crystal's structure and ground state.", "The crystal's relaxation began in space group R-3m with 8 atoms in the primitive cell, and ended within 0.03 Å of the higher symmetry of space group Fm-3m."]}, "run_times": {"this_property": ["Our DFT code, r²SCAN single point, 2 runs (8 atoms): 6 s (4×4×4 k-mesh) and 7 s (7×7×7 k-mesh) on 4 vCPUs (AMD EPYC).", "Our DFT code, HSE06 single point (8 atoms, 50 k-points): 11 s on 16 vCPUs (AMD EPYC).", "Our DFT code, r²SCAN single point with band energies (8 atoms, 5×5×5 k-mesh, bands at 4 k-points): 7 s on 4 vCPUs (AMD EPYC).", "Our DFT code, r²SCAN DFPT Γ-point phonons, permittivity and Born charges with their ground state (8 atoms, 4×4×4 k-mesh): 3.2 min on 4 vCPUs (AMD EPYC).", "pydefect, finite-size charge corrections, 36 runs: 1 to 3 s each on 4 vCPUs, summing to 76 s.", "Its runs, timed or not, include those on the perfect crystal, and any on an element, but not those behind its hull of competing phases."]}}